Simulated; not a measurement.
{"fragment": "H", "formula": "H", "covered_by": "SiCl*, 6 in the cell, or 3.9 a nm²", "face": "NbSi₂(10-12)", "about": "Part of a network of reactions for the thermal atomic layer deposition of NbSi2 on itself. The slab was cut from the crystal at rev-vdW-DF2's lattice (a = 4.810, c = 6.607 Å), and is 7.6 Å thick, with its lowest 52% of atoms held and Si outermost. In rev-vdW-DF2 it had the lowest surface energy, by only 1 to 3%, of 24 endings of 6 low-index faces that aren't polar, each in its smallest cell, at chemical potentials midway between those of the film's equilibria with its two neighbouring solids. In rev-vdW-DF2's tests of this slab with Cl, CO and an adatom, a finer k-mesh than the energies' moved an energy of adsorption by up to 0.006 eV (0.5%), a wider cell (where the site was the same) by 0.01 eV (1.0%), and more held layers by 0.03 eV (2.5%), where the percentages are of those energies' mean size.", "method": "Plane-wave PAW DFT in our DFT code. rev-vdW-DF2 made the structures and vibrations, from starts that learned potentials proposed, and r²SCAN+rVV10, optB88-vdW and RPBE are single points on those structures. optB88-vdW is close kin to rev-vdW-DF2, so their agreement shows little. RPBE has no dispersion, so it binds large fragments too weakly, to the slab and to each other. A star marks what is adsorbed. Energies are electronic, with no zero-point energy unless they say so. PET-MAD ran with D3 dispersion. The slab is Nb27Si60, with its lowest 45 atoms held, in a cell of 1.53 nm² by 25 Å, with a dipole correction. Its k-mesh is 2×2 shifted for structures and 3×3 shifted for energies, which are extrapolated from a Gaussian smearing of 0.2 eV. Each energy had a search for lower electronic states. rev-vdW-DF2's also tested for a magnet, and the other methods have spin only where it found one. In a bond or a structure the slab's atoms are marked (s) and the layer's (l), and z is from the slab's highest atom under the layer alone. Atoms count as bonded within 1.22 times the sum of their covalent radii plus 0.1 Å, and hollows of different stacking aren't told apart. Wavenumbers are with the slab held still, so by the reduced mass the stretch of a bond to one of its atoms is too low, by up to about half where that atom is much the lighter. The layer is held still too, so the stretch of a heavy atom's bond to one of its light atoms can be several times too low. The layer's copies are spectators, and whatever the equation names is added to them. Every structure has that same count, which stay whole on the slab but are arranged anew, and its energy is taken against the layer alone, as its own search arranged it, which needn't be the lowest way. What is added can squeeze the spectators into the rest of a small cell, which can cost more than on a wide face at this coverage. Only a metal atom that is added, bare or in a complex, may bond to spectators, and not if one of its ligands is their like. Any other bond to one counts as another species, and so as another step. Whether such a layer would form, or last at a process's temperature, isn't tested here.", "the_layer_alone_in_rev-vdW-DF2": {"copies_by_their_bonds": {"Si to 2 Nb and 2 Si": 6}}, "known_errors": ["Against 9 binding energies of H, O and small molecules on Ru, Rh and Ir, derived from measurements, the mean absolute error was 0.33 eV (29% of the mean size) in rev-vdW-DF2, 0.49 (43%) in r²SCAN+rVV10, 0.33 (29%) in optB88-vdW and 0.29 (25%) in RPBE. In rev-vdW-DF2, all of them were too strong. RPBE's error is mostly that of NH₃ and two alkanes, which it binds too weakly or not at all. In rev-vdW-DF2, 7 differences between them of over 0.2 eV (0.61 on average) were 25% off, and 100% had the right sign. So rev-vdW-DF2 missed our pass mark (0.2 eV and 25%, with differences under 50% off and 85% right in sign). Trends between faces are barely tested. No measured case had a halogen, a precursor or a large ligand, or was on Mo or a compound.", "That check is of clean faces. Among spectators only two values were checked, water's binding among O on Ru and CO's barrier to burning among O on Rh (with 0.44 of a layer, against the measured 0.5), and the mean absolute error was 0.18 eV (20% of the mean size) in rev-vdW-DF2, 0.33 (37%) in r²SCAN+rVV10, 0.18 (21%) in optB88-vdW and 0.27 (30%) in RPBE. These are too few for a pass.", "A lower arrangement may exist. A fragment that is no step's reactant has seldom had such a start.", "Of 161 random states and tops on covered faces, a search twice as long from another seed found one lower by over 0.1 eV for 29 (18%), by 1.12 eV at most, and only a higher one for 25. It found one for 1 of the 2 that had none.", "In 14 random cases with no spin in the narrower cells, VASP's r²SCAN+rVV10 gave the saddles' heights over their two ends within 0.008 eV of this program's on average (1.0% of their mean size), and 0.04 eV at worst."], "search": "The learned potential PET-MAD relaxed 62 starts, and then 32 changes to the lowest. Some were set aside, as a spectator broke up (4 starts). Another learned potential relaxed the lowest again. DFT relaxed 4 of the proposed structures.", "reaction": "0.5 H2(g) → H*", "its_energy_eV": {"covered": {"rev-vdW-DF2": -0.08, "r²SCAN+rVV10": -0.11, "optB88-vdW": -0.07, "RPBE": 0.04, "range": "0.15 eV, of values near zero (0.04 eV without RPBE)", "signs": "differ, but only by RPBE's"}, "clean": {"rev-vdW-DF2": -0.45, "r²SCAN+rVV10": -0.54, "optB88-vdW": -0.42, "RPBE": -0.32}}, "rise_from_the_clean_face_eV": {"rev-vdW-DF2": 0.37, "r²SCAN+rVV10": 0.43, "optB88-vdW": 0.36, "RPBE": 0.36, "range": "0.07 eV, 18% of their mean size (0.07 eV without RPBE)", "signs": "agree"}, "in_rev-vdW-DF2": {"bonded": "H to 1 Nb and 1 Si", "bonded_on_the_clean_face": "H to 1 Nb and 1 Si", "bonds_to_the_slab_Å": {"H1–Si(s)": [1.66], "H1–Nb(s)": [2.03]}, "bader_charge_e": -0.55, "work_function_eV": {"the_layer_alone": 5.31, "with_it": 5.3}, "wavenumbers_cm-1": "621 879 1345", "to_the_nearest_spectators_Å": ["H1–Si(l) 2.77", "H1–Si(l) 3.62", "H1–Si(l) 5.07"], "structure_Å": "H1 0.00 0.00 0.89; Nb(s) -0.86 -0.97 -0.67; Si(s) 0.05 1.40 0.01; Si(l) -2.77 0.05 0.91; Si(l) 0.50 3.58 0.94; Si(l) -3.62 3.52 0.45"}, "run_times": ["a search for a fragment's layers with the learned potential PET-MAD (127 atoms): 4,505 s on 16 vCPUs (AMD EPYC).", "anneals by molecular dynamics, and relaxations with a learned potential, and not DFT (99 atoms): 63 s on one shared H100.", "relaxations with a learned potential, and not DFT, 2 runs (99 to 100 atoms): 1 s each on one shared H100.", "rev-vdW-DF2 relaxation of a slab in our DFT code, 6 runs (99 to 100 atoms): 66 to 263 s each on 16 vCPUs (AMD EPYC, Intel Xeon).", "rev-vdW-DF2 single point on a slab in our DFT code, with a search for lower electronic states, 4 runs (99 to 100 atoms): 71 to 1,077 s each on 16 vCPUs (AMD EPYC, Intel Xeon).", "a search for a fragment's poses with the learned potential PET-MAD (88 atoms): 64 s on 16 vCPUs (AMD EPYC).", "a search for a fragment's poses among spectators with the learned potential PET-MAD (100 atoms): 322 s on 16 vCPUs (Intel Xeon).", "r²SCAN+rVV10 single point on a slab in our DFT code, with a search for lower electronic states, 2 runs (99 to 100 atoms): 163 to 298 s each on 16 vCPUs (AMD EPYC, Intel Xeon).", "optB88-vdW single point on a slab in our DFT code, with a search for lower electronic states, 2 runs (99 to 100 atoms): 40 to 68 s each on 16 vCPUs (AMD EPYC).", "RPBE single point on a slab in our DFT code, with a search for lower electronic states, 2 runs (99 to 100 atoms): 40 to 49 s each on 16 vCPUs (AMD EPYC).", "rev-vdW-DF2 force constants of an adsorbate by finite differences in our DFT code (100 atoms): 233 s on 16 vCPUs (Intel Xeon)."]}